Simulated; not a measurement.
{"formula": "V6O5F19", "space_group": "P1", "property": "effective masses", "method": {"name": "r²SCAN+U+rVV10 without spin–orbit coupling or phonons, as the bare bands' conductivity masses, averaged over each edge's carriers at 300 K", "program": "The DFT code and BoltzTraP2 26.3.1"}, "notes": ["A carrier's mass is the harmonic mean over directions.", "The distance to the next band is the least at one k-point, among the states within 0.1 eV of the edge.", "The moments are held in their order, which a real crystal may have lost at 300 K. Another order, even of nearly the same energy, can halve or double a heavy mass.", "Values are capped at 50 mₑ. A heavier mass is only rough, and the interpolation's noise can make it far too light.", "These masses can depend strongly on the U, and with the same U two codes differed by a quarter in one of our tests. Real carriers in such a crystal may hop as small polarons, which are left out.", "The remaining notes are on the crystal's structure and ground state.", "In our tests on five chlorides and bromides, the gap in r²SCAN with a U was up to 1.5 eV too narrow. We have tested no fluoride, whose gap may be several eV too narrow.", "r²SCAN+U+rVV10 can choose the wrong magnetic order, or give one to a crystal that really has none.", "A U can give moments to a compound with one d electron that really has none, as it does the metal SrVO₃, and VO₂, whose ions really pair."], "caution": "Some of these results are doubtful; see the notes after them.", "structure": {"cell": {"a": 5.477, "b": 5.464, "c": 12.217, "alpha": 77.1, "beta": 89.86, "gamma": 88.96}, "sites": [["V", "1a", 0, 0, 0], ["V", "1a", 0.0299, 0.3085, 0.3331], ["V", "1a", 0.1571, 0.6742, 0.6663], ["V", "1a", 0.5028, 0.5509, 1.0001], ["V", "1a", 0.556, 0.8343, 0.3331], ["V", "1a", 0.6602, 0.2251, 0.6664], ["O", "1a", 0.2908, 0.7566, 1.0003], ["O", "1a", 0.3695, 0.4688, 0.6661], ["O", "1a", 0.7915, 0.7995, -0.0003], ["O", "1a", 0.8242, 0.1064, 0.3331], ["O", "1a", 0.8688, 0.4257, 0.6664], ["F", "1a", 0.0749, 0.6221, 0.8071], ["F", "1a", 0.0814, 0.292, 0.4748], ["F", "1a", 0.0833, 0.9566, 0.1405], ["F", "1a", 0.3226, 0.9464, 0.6666], ["F", "1a", 0.3278, 0.6027, 0.3331], ["F", "1a", 0.3371, 0.2788, 1.0001], ["F", "1a", 0.3067, 0.0958, 0.3335], ["F", "1a", 0.5765, 0.1296, 0.8067], ["F", "1a", 0.5826, 0.7961, 0.4771], ["F", "1a", 0.5875, 0.4619, 0.1407], ["F", "1a", 0.5766, 0.2684, 0.526], ["F", "1a", 0.5816, 0.9409, 0.1892], ["F", "1a", 0.5848, 0.6027, 0.8593], ["F", "1a", 0.8194, 0.5916, 0.3329], ["F", "1a", 0.8275, 0.945, 0.6669], ["F", "1a", 0.8327, 0.2801, -0.0004], ["F", "1a", 1.0734, 0.7644, 0.5256], ["F", "1a", 1.0818, 0.4327, 0.1914], ["F", "1a", 1.0839, 0.0959, 0.8598]], "relaxed_in": "r²SCAN+U+rVV10 (U = 1 eV on V)", "starting_structure": "a calculated one from the Materials Project"}, "values": {"electron_mass_mₑ": 9.3, "electron_masses_by_direction_mₑ": {"along [1−10]": 3.2, "along [110]": "over 50", "normal to the ab plane": "over 50"}, "electron_mass_within_layers_mₑ": 6.2, "electron_density_of_states_mass_mₑ": 11, "effective_density_of_conduction_states_at_300_K_per_cm3": 9e+20, "distance_to_the_next_conduction_band_of_its_spin_eV": 0.02, "hole_mass_mₑ": 14, "hole_masses_by_direction_mₑ": {"along [110]": 6.5, "along [1−10]": 15, "normal to the ab plane": "over 50"}, "hole_mass_within_layers_mₑ": 9.0, "hole_density_of_states_mass_mₑ": 7.6, "effective_density_of_valence_states_at_300_K_per_cm3": 5.2e+20, "distance_to_the_next_valence_band_of_its_spin_eV": 1.46}, "ground_state": {"method": "r²SCAN+U+rVV10", "program": "dft", "energy_above_hull_meV_per_atom": 15, "magnetic_order": "antiferromagnetic"}, "notes_on_the_results": {"notes": ["Electrons: 3.16 mₑ along [1−10], over 240 along [110] and over 240 normal to the ab plane, with a harmonic mean of 9.34. Within the layers the mass runs from 3.16 mₑ along [1−10] to over 240 along [110], with a harmonic mean of 6.23, or 5.94 with the heavier counted as 50. Their density-of-states mass, with all bands and valleys, is 10.9 mₑ. At the edge's own wavevector, the next band of its spin lies 0.10 eV higher. Among the states within 0.1 eV of the edge, that vertical distance falls to about 0.02 eV.", "Holes: 6.51 mₑ along [110], 14.8 along [1−10] and over 100000 normal to the ab plane, with a harmonic mean of 13.6. Within the layers the mass runs from 6.51 mₑ along [110] to 14.8 along [1−10], with a harmonic mean of 9.04. Their density-of-states mass, with all bands and valleys, is 7.58 mₑ. At the edge's own wavevector, the next band of its spin lies 1.56 eV lower. Among the states within 0.1 eV of the edge, that vertical distance falls to about 1.46 eV.", "The gap of these bands, 1.82 eV, is well under HSE06's, 3.56, but HSE06 can overstate the gaps of such compounds, so either may be the nearer.", "The magnetic cell is twice as large as the crystal's primitive cell. That folds the bands, so the next band can be the same one, brought from another wavevector.", "The remaining notes are on the crystal's structure and ground state.", "The crystal's relaxation moved far from the starting structure."], "on_the_method": {"known_error": "We have no test on magnets or on bands as narrow as its electrons' and holes', whose masses depend strongly on the functional and the U, and whose real carriers often hop as small polarons."}}, "run_times": {"this_property": ["r²SCAN+U+rVV10 single point with band energies, 9 runs (60 atoms, 64 k-points, spin-polarised): from 2.5 min (bands at 2 k-points) to 8.4 min (bands at 205 k-points) on 16 vCPUs (AMD EPYC), summing to 58 min.", "BoltzTraP2, band interpolation and Boltzmann transport (60 atoms, 34 bands, 503 irreducible k-points): 11 s on 4 vCPUs (AMD EPYC).", "Together these used 15 vCPU-hours."]}}